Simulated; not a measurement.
{"formula": "LiCaAlF6", "space_group": "P-31c", "property": "the elastic constants, and the bulk, shear and Young's moduli", "method": {"name": "small strains, starting from the crystal as relaxed in revPBE", "program": "our DFT code", "run_in": "revPBE", "as_run": ["Our DFT code strained the relaxed crystal, in revPBE."], "in_general": "The cell is strained slightly along each independent direction, its atoms are relaxed, and the elastic constants are read from the stresses, in the ground state's own method and magnetic order. The moduli are Hill's means for a dense polycrystal at 0 K. They say how a perfect crystal gives at first, and nothing of when it yields or breaks. Our DFT code, VASP or ABINIT gives the forces and stresses, and our own scripts fit the constants to them. Outside our DFT code they also relax the atoms, and they correct VASP's stress for its cutoff."}, "notes": ["Our DFT code strained the relaxed crystal, in revPBE."], "values": {"bulk_modulus_in_GPa": 59, "shear_modulus_in_GPa": 33, "Young's_modulus_in_GPa": 83}, "structure": {"cell": {"a": 5.156, "c": 9.873}, "sites": [["Li", "2c", "1/3", "2/3", 0.25], ["Ca", "2b", 0, 0, 0], ["Al", "2d", "2/3", "1/3", 0.25], ["F", "12i", 0.0342, 0.3767, 0.6437]], "relaxed_in": "revPBE", "starting_structure": "a measured one from the Crystallography Open Database"}, "notes_on_the_results": {"notes": ["Elastic constants in GPa (atoms relaxed under strains of about 1%, x along a and y in the plane of a and b): C₁₁ = 101, C₁₂ = 34.8, C₁₃ = 40.0, C₃₃ = 94.9, C₄₄ = 40.0, C₁₅ = 12.9.", "A polycrystal, by Hill's mean: bulk modulus 58.5 GPa, shear modulus 32.8 GPa, Young's modulus 83.0 GPa, Poisson's ratio 0.26."]}, "run_times": {"this_calculation": ["Our DFT code, revPBE relaxation in a fixed cell for the elastic constants, 4 runs (18 atoms, 108 k-points): from 6 s (4 steps) to 10 s (6 steps) on 16 vCPUs, summing to 30 s.", "Our DFT code, revPBE relaxation in a fixed cell for the elastic constants (18 atoms, 108 k-points, 1 step): 9 s on 4 vCPUs (Intel Xeon).", "Together these used 8.6 vCPU-minutes."]}}